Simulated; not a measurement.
{"formula": "Fr2RbMnO4", "space_group": "Imm2", "property": "magnetic ordering temperature, exchange couplings and magnons", "method": {"name": "r²SCAN+U (U = 1.7 eV on Mn) fit to collinear orders' energies, with a classical Monte Carlo", "program": "The DFT code and UppASD 6.0.2", "known_error": "On oxides and fluorides with a U it was mostly too low, and came within a quarter of the measured ordering temperature for 7 of 9 in our first test but only 1 of 11 in a second, where it gave 0.1 to 2 times the measured one, and it was far too high for a ferromagnetic iodide."}, "notes": ["These values belong to the calculated collinear order, which may well not be the real one, and another order would have others.", "The couplings are from the energies of collinear orders, with the relaxed crystal held. 14 runs were made, in cells of up to 32 atoms. The k-meshes have 12 to 30 points.", "The Curie–Weiss temperature is much rougher than an ordering temperature, and can have the wrong sign where couplings compete.", "A coupling's neighbours are the number of such pairs that an atom of its first site has, on average.", "With the same couplings, quantum spins S would have mean-field and Curie–Weiss temperatures (S + 1)/S times as large as these classical ones.", "With a U the couplings and magnons may still be too strong. Classical spins order too low, which can hide that in the temperature.", "The values leave out spin–orbit coupling.", "The remaining notes are on the crystal's structure and ground state.", "Nearly all the compounds of Fr from which the hull is built are copies of like elements' compounds, so a missing competing phase is likelier than usual.", "In our tests on oxides, the gap in r²SCAN with a U missed measured ones by 0.5 eV on average, and was about as often too wide as too narrow.", "r²SCAN+U can choose the wrong magnetic order, or give one to a crystal that really has none."], "caution": "Some of these results are doubtful; see the notes after them.", "structure": {"cell": {"a": 6.461, "b": 8.625, "c": 6.847}, "sites": [["Fr", "4d", 0, 0.2438, 0], ["Rb", "2a", 0, 0, 0.5222], ["Mn", "2b", 0, 0.5, 0.4439], ["O", "4c", 0.2879, 0, 0.7972], ["O", "4d", 0, 0.336, 0.5804]], "relaxed_in": "r²SCAN+U (U = 1.7 eV on Mn)", "starting_structure": "a guess, made by putting other elements into another crystal's structure, with its cell estimated from like compounds, by learned potentials and a fit to DFT's volumes"}, "values": {"neel_temperature_K": 0.71, "mean_field_temperature_K": 2.0, "curie_weiss_temperature_K": -0.49, "model_keeps_the_order": true, "magnon_bandwidth_meV": 0.73, "fastest_magnon_speed_km_per_s": 0.37, "mean_spins_with_what_they_induce_μB": {"Mn": 2.0}, "chief_couplings": [{"pair": "Mn–Mn", "distance_Å": 6.38, "neighbours": 8, "spins": "half opposed", "J_meV": 0.05}, {"pair": "Mn–Mn", "distance_Å": 6.46, "neighbours": 2, "spins": "opposed", "J_meV": -0.21}, {"pair": "Mn–Mn", "distance_Å": 6.85, "neighbours": 2, "spins": "opposed", "J_meV": -0.06}]}, "ground_state": {"method": "r²SCAN+U", "program": "dft", "energy_above_hull_meV_per_atom": 17, "magnetic_order": "antiferromagnetic", "kind_of_order_is_decided_in_this_method": false}, "notes_on_the_results": {"notes": ["They are fitted to E = −Σ J e·e over pairs of unit vectors, so a positive J favours parallel spins. There are 4 couplings, out to 8.6 Å, which take in those of longer bonds. Of the couplings, 1 is too small to tell from none, and taken as none. The fit misses the energies by 0.00 meV per spin, where those energies span 0.73 meV per spin.", "All of one atom's couplings add up to: Mn +0.53 meV. In such a sum each counts as positive where it favours this order. In the model, parallel spins lie 0.33 meV per spin above this order, with the structure held.", "In the model this order is stable against every small turn, so no spiral, canting or other order lies lower.", "In one direction its order has next to no stiffness, since its layers or chains are hardly coupled or since couplings cancel, and a lone layer or chain of such spins never quite orders. So the Monte Carlo's figure is only an estimate: the temperature at which the order spreads across the finite sample that was simulated, or across one of its layers. Whether and where the real crystal orders would depend on its anisotropy and on quantum fluctuations, which are left out.", "The magnons are from linear spin-wave theory without anisotropy. The long waves' speed in the slowest direction couldn't be settled.", "The remaining notes are on the crystal's structure and ground state.", "The magnetic order is undecided, since the lowest states are too close to rank with confidence.", "The gap depends on the order: in r²SCAN+U and on the same k-points, another state, with a net moment of 2.0 μB per formula unit, has a gap that is 0.18 eV narrower."]}, "run_times": {"this_property": ["r²SCAN+U single point, 10 runs (spin-polarised): from 48 s (16 atoms, 24 k-points) to 3.7 min (32 atoms, 12 k-points) on 4 vCPUs (Intel Xeon), summing to 18 min.", "r²SCAN+U single point, 4 runs (32 atoms, spin-polarised): from 51 s to 2.9 min (both of those: 18 k-points) on 16 vCPUs (Intel Xeon), summing to 6.5 min.", "UppASD, classical Heisenberg Monte Carlo temperature scan with the model's ground state and spin waves (2 spins and 12 couplings per cell, supercells of some thousands of spins): 67 s on 16 vCPUs (AMD EPYC).", "Together these used 3.2 vCPU-hours."]}}